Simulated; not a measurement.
{"material": "amorphous Ta₀.₆Sc₀.₄O₂.₁ on monolayer MoS₂", "family": "amorphous insulators on monolayer channels", "design": {"channel": "MoS2", "host": "Ta", "guest": "Sc", "share": 0.4, "nitrogen": 0}, "what": "one periodic stack of amorphous Ta₀.₆Sc₀.₄O₂.₁ and monolayer MoS₂, with two interfaces", "formula": "Mo12Sc14Ta22H8O80S24", "method": "A stack is periodic, with one perfect trigonal prismatic sheet of 12 formula units between the two faces of a film of the insulator. The film was melted and quenched alone by the learned potential PET-MAD, with every mass set to 25 u, and four hydrogens on each face, which extra anions balance (two H₂O in an oxide). Restraints kept it within 21 Å, the anions apart, and each hydrogen on an anion near its face. That potential, with D3's dispersion, laid the sheet on the film and set the stack's height. Then r²SCAN+rVV10 relaxed its atoms for up to about eight steps at Γ, and r²SCAN at one other k-point lined up the sheet and the film's middle by the potentials at their atoms. The insulator's edges are medians over 6 cells of the glass alone, which PET-MAD quenched and r²SCAN relaxed. They are from PBE0 with 1/ε∞ of exact exchange, in one snapshot of PET-MAD's zero-point and 300 K vibrations. The sheet is cut from the 2H crystal, as r²SCAN+rVV10 relaxes that. Its edges are the free sheet's in HSE06, each moved as spin–orbit coupling moves r²SCAN's. The code is our DFT code, but for the crystal, the spin–orbit shifts and the glass's ε∞, which are VASP's.", "check_against_measurements": {"summary": "This method failed its check, against 20 barriers for holes by photoemission on MoS₂ and WS₂ of one or more layers. A change of insulator was 1.31 eV off (root mean square), where 0.5 was allowed and predicting no change gives 1.28. The values were 1.0 eV off, and the worst, one each of TiO₂ and ZnO, 2.5 eV. Three changes of channel on silica were 0.95 eV off, against 0.57. Six conduction edges by internal photoemission were from 0.4 eV too low to 1.4 eV too high. These figures are from before hydrogen was tethered to the anions in the melt. The channel's gap, which the barrier for electrons subtracts, is unchecked, as are the density, the permittivity and the bonds.", "properties": {}}, "caveats": ["The barriers rest on the dipoles of the film's faces, which the potential and the assumed amount of hydrogen set, and the standard errors leave that out. The potential feels no long-range field, and nothing keeps a film unpolarised. So a stack's barriers are for the film's middle, between faces whose own can differ by 2 eV. An insulator that is grown on a sheet may meet it quite differently, and its screening of the sheet's gap isn't included.", "A stack has a gap if r²SCAN gives it over 0.3 eV at its one k-point. The others are averaged in, and the mean is unsound if they are the majority.", "By our own rule, a cell is partly crystallised if its cations' strongest Bragg peak is over half a perfect crystal's. Glassy ones have 0.15 to 0.4 of it, and some lie between.", "The hybrid's gaps of these glasses can miss those of real films by about 2 eV either way. Silica's is 9.9 eV against a measured 8.9 (Afanas'ev and Stesmans, 2000).", "The quick quench leaves defects in some films, such as molecules of water, or silicon with under four anions."], "this_stack": {"electron_barrier_ev": 1.73, "hole_barrier_ev": 2.068, "r2scan_gap_at_one_k_point_ev": 2.1}, "mean_of_all_stacks": {"electron_barrier_ev": 1.823, "hole_barrier_ev": 1.975, "percent_with_a_gap": 100.0}, "partly_crystallised": false, "strongest_bragg_peak_of_the_cations": 0.227, "closest_pair_across_without_hydrogen": {"atoms": "S–O", "angstrom": 2.72}, "hydrogens_on_no_anion": 0, "oxygens_with_two_or_more_hydrogens": 1, "quench_ps": 15.0, "structure_from_learned_potential": {"lattice_angstrom": [[11.0, 0.0, 0.0], [-5.5, 9.526, 0.0], [0.0, 0.0, 23.803]], "sites_fractional": [["Mo", 0.15, 0.6459, 0.0645], ["S", 0.8154, 0.3134, 0.9997], ["S", 0.8203, 0.3158, 0.1307], ["Mo", 0.3183, 0.9806, 0.0666], ["S", 0.9835, 0.6468, 0.9997], ["S", 0.9854, 0.6476, 0.1303], ["Mo", 0.152, 0.1477, 0.0653], ["S", 0.8172, 0.8125, 0.0001], ["S", 0.8187, 0.8142, 0.1307], ["Mo", 0.3189, 0.4812, 0.0649], ["S", 0.9857, 0.1467, 0.9995], ["S", 0.9854, 0.1489, 0.1301], ["Mo", 0.4864, 0.8128, 0.0654], ["S", 0.1516, 0.4808, 0.9989], ["S", 0.1481, 0.4781, 0.1284], ["Mo", 0.4853, 0.3141, 0.067], ["S", 0.1533, 0.9813, 1.0], ["S", 0.1508, 0.9809, 0.1309], ["Mo", 0.6521, 0.6471, 0.0655], ["S", 0.3205, 0.3144, 0.0007], ["S", 0.317, 0.3153, 0.1312], ["Mo", 0.8193, 0.9803, 0.0651], ["S", 0.4869, 0.6481, 0.9999], ["S", 0.4861, 0.6468, 0.1302], ["Mo", 0.6526, 0.148, 0.0665], ["S", 0.3195, 0.815, 0.0004], ["S", 0.3176, 0.8108, 0.1298], ["Mo", 0.8179, 0.4805, 0.0654], ["S", 0.4846, 0.1468, 0.0029], ["S", 0.4849, 0.1467, 0.1325], ["Mo", 0.9844, 0.8136, 0.0651], ["S", 0.6504, 0.4793, 0.0007], ["S", 0.6529, 0.482, 0.1314], ["Mo", 0.9831, 0.313, 0.0638], ["S", 0.6523, 0.9815, 0.0004], ["S", 0.653, 0.98, 0.1307], ["O", 0.374, 0.5968, 0.7613], ["O", 0.6077, 0.3484, 0.5484], ["O", 0.5242, 0.5892, 0.6334], ["O", 0.8985, 0.1704, 0.7373], ["O", 0.8974, 0.3748, 0.3635], ["Ta", 0.1429, 0.7962, 0.7689], ["Ta", 0.3358, 0.7347, 0.2633], ["Sc", 0.0401, 0.3979, 0.4277], ["O", 0.9079, 0.6931, 0.3376], ["O", 0.2516, 0.9805, 0.7255], ["O", 0.7214, 0.8106, 0.3425], ["Sc", 0.5284, 0.0823, 0.5746], ["O", 0.3584, 0.6818, 0.3344], ["O", 0.5128, 0.6867, 0.4356], ["O", 0.7696, 0.1814, 0.5872], ["Ta", 0.6085, 0.1466, 0.832], ["O", 0.49, 0.9103, 0.4259], ["O", 0.6245, 0.728, 0.7194], ["Sc", 0.4882, 0.4986, 0.7156], ["O", 0.6033, 0.5919, 0.5232], ["O", 0.5069, 0.1856, 0.8852], ["O", 0.3536, 0.6379, 0.5379], ["O", 0.7339, 0.1455, 0.2529], ["Ta", 0.2029, 0.1923, 0.4093], ["O", 0.2608, 0.2255, 0.8677], ["O", 0.0699, 0.0531, 0.7805], ["O", 0.8386, 0.7797, 0.5804], ["O", 0.1125, 0.3407, 0.8098], ["O", 0.1152, 0.6055, 0.7863], ["O", 0.8621, 0.3469, 0.4869], ["O", 0.1028, 0.2743, 0.3864], ["O", 0.5745, 0.1369, 0.4914], ["Ta", 0.2309, 0.6089, 0.7197], ["Ta", 0.4364, 0.9934, 0.7084], ["O", 0.1311, 0.0954, 0.4814], ["O", 0.5821, 0.9426, 0.7122], ["O", 0.1054, 0.9283, 0.2812], ["Ta", 0.517, 0.4488, 0.583], ["Ta", 0.9412, 0.8805, 0.3214], ["Sc", 0.9796, 0.6943, 0.6265], ["O", 0.3079, 0.8846, 0.5212], ["Ta", 0.7157, 0.9823, 0.28], ["O", 0.2844, 0.1602, 0.3431], ["O", 0.1997, 0.9188, 0.8387], ["O", 0.0988, 0.1158, 0.6602], ["O", 0.9458, 0.0651, 0.561], ["O", 0.7955, 0.8292, 0.4566], ["Ta", 0.7925, 0.7264, 0.7509], ["O", 0.0887, 0.6082, 0.3956], ["O", 0.5788, 0.1564, 0.6598], ["O", 0.7926, 0.5306, 0.6222], ["O", 0.6282, 0.2787, 0.4062], ["O", 0.8808, 0.9702, 0.2656], ["O", 0.5077, 0.4849, 0.8157], ["O", 0.7347, 0.7974, 0.8124], ["O", 0.9544, 0.738, 0.7891], ["O", 0.2444, 0.5328, 0.4438], ["Sc", 0.6884, 0.385, 0.6757], ["Sc", 0.5591, 0.8106, 0.7824], ["O", 0.6907, 0.5322, 0.734], ["O", 0.0214, 0.9954, 0.3796], ["O", 0.3605, 0.3651, 0.4374], ["O", 0.9502, 0.9449, 0.8859], ["Ta", 0.1948, 0.9838, 0.5166], ["Ta", 0.8823, 0.1782, 0.5245], ["O", 0.1208, 0.4228, 0.7035], ["O", 0.31, 0.3306, 0.7495], ["Sc", 0.7641, 0.1435, 0.6741], ["O", 0.2995, 0.5926, 0.2184], ["O", 0.1254, 0.6621, 0.2798], ["Ta", 0.2944, 0.9988, 0.3107], ["Ta", 0.311, 0.7565, 0.5762], ["O", 0.3228, 0.0746, 0.4475], ["Ta", 0.3981, 0.5321, 0.4797], ["Sc", 0.6717, 0.894, 0.4186], ["O", 0.7809, 0.5463, 0.4643], ["O", 0.3522, 0.3932, 0.5484], ["O", 0.0537, 0.3826, 0.2717], ["O", 0.3445, 0.9225, 0.2508], ["Ta", 0.2983, 0.3928, 0.8256], ["Ta", 0.6998, 0.3519, 0.4795], ["O", 0.8257, 0.3441, 0.7068], ["O", 0.9097, 0.817, 0.6876], ["O", 0.5232, 0.1475, 0.7647], ["O", 0.3456, 0.8246, 0.7606], ["Ta", 0.9802, 0.5664, 0.3295], ["O", 0.2762, 0.8898, 0.3714], ["Ta", 0.4785, 0.0736, 0.4182], ["O", 0.058, 0.3064, 0.4995], ["O", 0.4988, 0.1084, 0.3349], ["Sc", 0.0951, 0.2184, 0.73], ["O", 0.7132, 0.0458, 0.353], ["Ta", 0.123, 0.0348, 0.8488], ["O", 0.7919, 0.2871, 0.8308], ["Ta", 0.9368, 0.9575, 0.6224], ["O", 0.0219, 0.8071, 0.4998], ["O", 0.4755, 0.3408, 0.6558], ["O", 0.118, 0.6598, 0.5861], ["O", 0.3517, 0.9465, 0.6354], ["O", 0.3484, 0.7013, 0.6554], ["O", 0.3402, 0.5392, 0.8795], ["O", 0.1049, 0.9282, 0.5974], ["Sc", 0.9441, 0.3591, 0.7714], ["Ta", 0.8194, 0.7169, 0.5026], ["Sc", 0.7196, 0.2423, 0.3237], ["O", 0.7971, 0.4373, 0.2829], ["O", 0.5936, 0.9726, 0.8357], ["O", 0.7791, 0.0629, 0.4675], ["Sc", 0.577, 0.7956, 0.6434], ["O", 0.1058, 0.706, 0.6951], ["Sc", 0.3086, 0.7207, 0.4066], ["O", 0.7799, 0.9623, 0.6498], ["O", 0.545, 0.8399, 0.2534], ["O", 0.3441, 0.1243, 0.5653], ["Sc", 0.2659, 0.0891, 0.6419], ["O", 0.5268, 0.8974, 0.5849], ["H", 0.6522, 0.712, 0.3404], ["H", 0.1369, 0.4389, 0.2487], ["H", 0.0788, 0.3292, 0.2964], ["H", 0.7777, 0.4584, 0.2459], ["H", 0.4416, 0.2201, 0.8852], ["H", 0.2718, 0.5574, 0.8969], ["H", 0.5713, 0.5593, 0.8403], ["H", 0.8603, 0.8907, 0.8649]]}, "structure_after_r2scan": {"lattice_angstrom": [[11.0, 0.0, 0.0], [-5.5, 9.526, 0.0], [0.0, 0.0, 23.803]], "sites_fractional": [["Mo", 0.2043, 0.5999, 0.0653], ["S", 0.8703, 0.2672, 0.9998], ["S", 0.8731, 0.2687, 0.1316], ["Mo", 0.372, 0.9357, 0.0653], ["S", 0.0379, 0.6006, 0.9999], ["S", 0.0384, 0.6006, 0.1313], ["Mo", 0.2053, 0.1015, 0.0658], ["S", 0.8707, 0.7668, 0.0005], ["S", 0.8727, 0.7678, 0.1321], ["Mo", 0.3717, 0.4349, 0.0659], ["S", 0.039, 0.1008, 0.0003], ["S", 0.0391, 0.1021, 0.1315], ["Mo", 0.5392, 0.7683, 0.0664], ["S", 0.2049, 0.4334, 0.9996], ["S", 0.2026, 0.4317, 0.1302], ["Mo", 0.5389, 0.2673, 0.0662], ["S", 0.2047, 0.935, 0.9996], ["S", 0.2048, 0.9348, 0.1311], ["Mo", 0.7047, 0.6015, 0.0666], ["S", 0.373, 0.2687, 0.0007], ["S", 0.3717, 0.2677, 0.1317], ["Mo", 0.8727, 0.9343, 0.0661], ["S", 0.5391, 0.6022, 0.0006], ["S", 0.5369, 0.6012, 0.1324], ["Mo", 0.7057, 0.1013, 0.0665], ["S", 0.3726, 0.768, 0.0001], ["S", 0.3703, 0.7692, 0.1303], ["Mo", 0.872, 0.4343, 0.0657], ["S", 0.5405, 0.1013, 0.0008], ["S", 0.5381, 0.1005, 0.1321], ["Mo", 0.0383, 0.7674, 0.0656], ["S", 0.7047, 0.4348, 0.0006], ["S", 0.7056, 0.4343, 0.1317], ["Mo", 0.0377, 0.267, 0.0648], ["S", 0.706, 0.9346, 0.0007], ["S", 0.7071, 0.9355, 0.132], ["O", 0.3567, 0.6124, 0.7576], ["O", 0.5862, 0.3516, 0.5566], ["O", 0.4981, 0.5895, 0.6296], ["O", 0.8825, 0.2013, 0.7405], ["O", 0.8732, 0.3749, 0.3654], ["Ta", 0.127, 0.8133, 0.7687], ["Ta", 0.3297, 0.7437, 0.2627], ["Sc", 0.0183, 0.403, 0.4264], ["O", 0.8952, 0.6901, 0.3316], ["O", 0.2341, 0.996, 0.7239], ["O", 0.7086, 0.815, 0.3437], ["Sc", 0.5152, 0.102, 0.5778], ["O", 0.3556, 0.7056, 0.3353], ["O", 0.4948, 0.6906, 0.4319], ["O", 0.7538, 0.2022, 0.5887], ["Ta", 0.59, 0.1595, 0.8328], ["O", 0.4744, 0.9207, 0.4291], ["O", 0.6062, 0.7394, 0.7146], ["Sc", 0.4714, 0.5086, 0.7127], ["O", 0.5683, 0.5829, 0.5226], ["O", 0.4816, 0.1834, 0.8885], ["O", 0.3526, 0.6634, 0.5323], ["O", 0.7262, 0.1472, 0.2542], ["Ta", 0.1772, 0.1907, 0.4076], ["O", 0.2385, 0.2539, 0.8666], ["O", 0.0491, 0.0753, 0.7804], ["O", 0.7759, 0.8094, 0.5832], ["O", 0.1022, 0.3767, 0.8092], ["O", 0.1003, 0.6238, 0.7835], ["O", 0.8405, 0.3549, 0.4877], ["O", 0.0801, 0.2761, 0.3829], ["O", 0.5515, 0.1462, 0.4947], ["Ta", 0.2176, 0.6298, 0.715], ["Ta", 0.4235, 0.0095, 0.708], ["O", 0.1005, 0.0926, 0.4804], ["O", 0.5682, 0.9611, 0.7122], ["O", 0.0938, 0.9348, 0.2805], ["Ta", 0.4701, 0.4393, 0.581], ["Ta", 0.9264, 0.8767, 0.3204], ["Sc", 0.9914, 0.7215, 0.6203], ["O", 0.286, 0.8981, 0.5219], ["Ta", 0.704, 0.9815, 0.2806], ["O", 0.265, 0.163, 0.3433], ["O", 0.1771, 0.9387, 0.8355], ["O", 0.0825, 0.1365, 0.6633], ["O", 0.9376, 0.0926, 0.5651], ["O", 0.7734, 0.8267, 0.4604], ["Ta", 0.7739, 0.7348, 0.7467], ["O", 0.0733, 0.612, 0.3916], ["O", 0.5644, 0.1765, 0.661], ["O", 0.8006, 0.5718, 0.6088], ["O", 0.6071, 0.2871, 0.4106], ["O", 0.8676, 0.9693, 0.2653], ["O", 0.4984, 0.5036, 0.8083], ["O", 0.7168, 0.8087, 0.8078], ["O", 0.934, 0.7431, 0.7848], ["O", 0.2236, 0.5393, 0.4422], ["Sc", 0.6869, 0.4123, 0.6598], ["Sc", 0.544, 0.8233, 0.7803], ["O", 0.6769, 0.5447, 0.7222], ["O", 0.005, 0.9915, 0.3794], ["O", 0.3354, 0.3665, 0.4348], ["O", 0.9328, 0.9631, 0.8848], ["Ta", 0.1726, 0.9954, 0.5203], ["Ta", 0.8624, 0.1901, 0.5251], ["O", 0.106, 0.4438, 0.6993], ["O", 0.291, 0.3476, 0.7494], ["Sc", 0.7489, 0.1655, 0.6762], ["O", 0.2752, 0.5812, 0.2276], ["O", 0.1232, 0.6865, 0.2787], ["Ta", 0.28, 0.003, 0.3112], ["Ta", 0.3087, 0.7747, 0.5743], ["O", 0.3002, 0.0841, 0.4502], ["Ta", 0.3766, 0.5355, 0.4754], ["Sc", 0.6544, 0.8981, 0.4199], ["O", 0.7594, 0.5546, 0.4718], ["O", 0.3099, 0.3986, 0.5449], ["O", 0.0539, 0.4291, 0.2889], ["O", 0.3419, 0.9352, 0.252], ["Ta", 0.2858, 0.4219, 0.8225], ["Ta", 0.6785, 0.3611, 0.4834], ["O", 0.8149, 0.3754, 0.7016], ["O", 0.8929, 0.8322, 0.6859], ["O", 0.5002, 0.156, 0.7663], ["O", 0.3291, 0.8403, 0.7589], ["Ta", 0.9725, 0.5648, 0.3238], ["O", 0.2604, 0.9001, 0.3747], ["Ta", 0.4564, 0.0808, 0.4213], ["O", 0.0359, 0.3101, 0.4958], ["O", 0.4824, 0.1172, 0.3383], ["Sc", 0.077, 0.2442, 0.7302], ["O", 0.6944, 0.0449, 0.3535], ["Ta", 0.106, 0.0604, 0.8481], ["O", 0.769, 0.3081, 0.8278], ["Ta", 0.9178, 0.9768, 0.6251], ["O", 0.989, 0.8066, 0.518], ["O", 0.4452, 0.3435, 0.6549], ["O", 0.1175, 0.6644, 0.5862], ["O", 0.3399, 0.9656, 0.6339], ["O", 0.3458, 0.7209, 0.6531], ["O", 0.374, 0.5928, 0.8692], ["O", 0.0839, 0.9445, 0.6024], ["Sc", 0.9263, 0.3904, 0.7705], ["Ta", 0.7868, 0.7204, 0.5127], ["Sc", 0.7012, 0.2418, 0.3242], ["O", 0.7866, 0.4331, 0.2794], ["O", 0.5801, 0.988, 0.8342], ["O", 0.7573, 0.0646, 0.4712], ["Sc", 0.5785, 0.8085, 0.6367], ["O", 0.0998, 0.7279, 0.6924], ["Sc", 0.2934, 0.7312, 0.407], ["O", 0.7714, 0.9919, 0.6564], ["O", 0.5364, 0.8425, 0.2498], ["O", 0.315, 0.1427, 0.5665], ["Sc", 0.2473, 0.1083, 0.647], ["O", 0.5211, 0.9179, 0.5847], ["H", 0.6379, 0.7167, 0.3439], ["H", 0.1387, 0.4731, 0.2639], ["H", 0.0554, 0.3563, 0.312], ["H", 0.7655, 0.4532, 0.2423], ["H", 0.4562, 0.2546, 0.8941], ["H", 0.3186, 0.6194, 0.8921], ["H", 0.5503, 0.5823, 0.8338], ["H", 0.8459, 0.9084, 0.8625]]}, "definitions": "The barrier for holes is the channel's valence edge less the insulator's, and that for electrons is the insulator's conduction edge less the channel's. By our own rule, the glass's valence edge passes over one filled level for every 20 anions, which in oxides usually puts it 0.2 to 0.7 eV under the highest, and with nitrogen can put it further. Its conduction edge passes over up to as many empty levels that are spread over fewer than ten atoms.", "run_times": ["r²SCAN and HSE06 on the channel in our DFT code, 2 runs (3 to 12 atoms): 8 to 30 s each on 16 vCPUs (AMD EPYC, Intel Xeon).", "melt, quench and vibrations of the glass with PET-MAD, 6 runs (99 atoms): 2,067 to 2,148 s each on 4 vCPUs (AMD EPYC).", "r²SCAN relaxation of the glass in our DFT code, 6 runs (99 atoms): 135 to 538 s each on 16 vCPUs (AMD EPYC, Intel Xeon).", "levels of the glass in our DFT code, once with HSE06 and twice with dielectric-dependent PBE0, 6 runs (99 atoms): 218 to 419 s each on 16 vCPUs (AMD EPYC).", "melt and quench of the film with PET-MAD, 16 runs (124 atoms): 1,950 to 2,430 s each on 4 vCPUs (AMD EPYC).", "relaxation of the sheet on the film with PET-MAD and D3, 16 runs (160 atoms): 234 to 647 s each on 4 vCPUs (AMD EPYC, Intel Xeon).", "r²SCAN+rVV10 relaxation of the stack in our DFT code, 16 runs (160 atoms): 65 to 120 s each on 16 vCPUs (AMD EPYC, Intel Xeon)."]}